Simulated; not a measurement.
{"step": "PFO* → PF* + O*", "face": "Ir(111)", "about": "Part of a network of reactions for the thermal atomic layer deposition of Ir on itself. The slab was cut from the crystal at rev-vdW-DF2's lattice (a = 3.859 Å), and is 11.1 Å thick, with its lowest 67% of atoms held. In rev-vdW-DF2's tests of this slab with Cl, CO and an adatom, a finer k-mesh than the energies' moved an energy of adsorption by up to 0.02 eV (1.0%), a wider cell (where the site was the same) by 0.05 eV (2.3%), and more held layers by 0.06 eV (2.9%), where the percentages are of those energies' mean size.", "method": "Plane-wave PAW DFT in our DFT code. rev-vdW-DF2 made the structures and vibrations, from starts that learned potentials proposed, and r²SCAN+rVV10, optB88-vdW and RPBE are single points on those structures. optB88-vdW is close kin to rev-vdW-DF2, so their agreement shows little, and RPBE has no dispersion, so it binds large fragments too weakly. A star marks what is adsorbed. Each fragment is alone in its cell on a clean face, where a film that grows is crowded and rough. Energies are electronic, with no zero-point energy unless they say so. The slab is Ir96, with its lowest 64 atoms held, in a cell of 1.03 nm² by 27.5 Å, with a dipole correction. Its k-mesh is 2×2 shifted for structures and 3×3 shifted for energies, which are extrapolated from a Gaussian smearing of 0.2 eV. Each energy had a search for lower electronic states. rev-vdW-DF2's also tested for a magnet, and the other methods have spin only where it found one. Wavenumbers are with the slab held still, so by the reduced mass the stretch of a bond to one of its atoms is too low, by up to about half where that atom is much the lighter. Reactants and products are each at their lowest found, and apart, from runs that aren't among those timed here. Atoms count as bonded within 1.22 times the sum of their covalent radii plus 0.1 Å, and hollows of different stacking aren't told apart.", "search": "The learned potential PET-MAD began 18 scans and 40 guesses with the bonds half made, and refined the lowest, which it also tried at 24 other places. Another learned potential climbed from 32 copies of the lowest tops. DFT tried 2 of the lowest paths, and a lower one may exist. Moves between sites and conformers are taken to be faster than the step. One calculator jumped between all these structures, which is the likely cause of any warning on its trajectory's energy.", "known_errors": ["Against 15 barriers of small molecules on Ru, Rh, Ir and NiAl, derived from measurements (three are those of functionals that match molecular beams, one of them RPBE), the mean absolute error was 0.41 eV (46% of the mean size) in rev-vdW-DF2, 0.50 (55%) in r²SCAN+rVV10, 0.35 (39%) in optB88-vdW and 0.16 (18%) in RPBE. On average rev-vdW-DF2 put the 7 from the gas 0.56 eV (77%) too low, the 5 splittings on the surface 0.29 eV (31%) too low and the 3 recombinations 0.28 eV (22%) too high. In rev-vdW-DF2, 29 differences between them of over 0.2 eV (0.87 on average) were 58% off, and 86% had the right sign. So rev-vdW-DF2 missed our pass mark (0.2 eV and 25%, with differences under 50% off and 85% right in sign). RPBE met it. Trends between faces are barely tested. No measured case had a halogen, a precursor or a large ligand, or was on Mo or a silicide.", "A random 162 steps were searched again on PET-MAD alone, about three times as hard and from another seed. In rev-vdW-DF2 its top was over 0.1 eV lower (about 14% of a typical barrier) in 24, and that much higher in 11. Only 10 of the lower ones were converged saddles that lead to the products, and those were at most 0.5 eV lower.", "As a test of the program alone, VASP made r²SCAN+rVV10 single points on the same structures for 1099 steps of smaller fragments without spin. Its barriers differed from our DFT code's by a mean 0.004 eV (0.6% of their mean size), and by at most 0.03."], "outcome": "The top is a saddle that was converged on DFT's forces, with a negative curvature along its mode. DFT relaxations from its two sides gave the structures before and after it. Those could stop at 0.05 eV/Å, so either may be a shelf and no true minimum.", "top_above_the_reactants_eV": {"rev-vdW-DF2": 1.57, "r²SCAN+rVV10": 1.71, "optB88-vdW": 1.62, "RPBE": 1.69, "range": "0.14 eV, 8% of their mean size (0.14 eV without RPBE)"}, "reaction_energy_eV": {"rev-vdW-DF2": 0.32, "r²SCAN+rVV10": 0.33, "optB88-vdW": 0.38, "RPBE": 0.45, "range": "0.13 eV, 35% of their mean size (0.06 eV without RPBE)", "signs": "agree"}, "rates": {"about": "By transition-state theory, at kT/h over the highest in free energy of the top and the two sides, with no tunnelling, diffusion or count of equivalent paths. Where two fragments meet, a constant is per site, and is to be multiplied by both coverages. The adsorbate's atoms vibrate harmonically on a rigid slab, with imaginary modes and those under 50 cm⁻¹ raised to that, which understates the entropy of what is loosely bound.", "°C": [200, 300, 400], "forward": {"rev-vdW-DF2_zero_point_change_to_the_top_eV": -0.05, "rev-vdW-DF2_prefactor_over_the_top_at_300_°C_per_s": "7.1e+12", "log10_rate_constant_per_s": {"rev-vdW-DF2": [-3.5, -0.6, 1.5], "r²SCAN+rVV10": [-5.0, -1.8, 0.4], "optB88-vdW": [-3.9, -0.9, 1.1], "RPBE": [-4.7, -1.6, 0.6], "range": [1.5, 1.2, 1.1], "range_without_RPBE": [1.5, 1.2, 1.1]}}, "backward": {"rev-vdW-DF2_zero_point_change_to_the_top_eV": -0.02, "rev-vdW-DF2_prefactor_over_the_top_at_300_°C_per_s": "6.7e+12", "log10_rate_constant_per_s": {"rev-vdW-DF2": [-0.3, 2.1, 3.7], "r²SCAN+rVV10": [-1.7, 0.9, 2.7], "optB88-vdW": [-0.1, 2.2, 3.8], "RPBE": [-0.2, 2.1, 3.7], "range": [1.6, 1.3, 1.1], "range_without_RPBE": [1.6, 1.3, 1.1]}}}, "in_rev-vdW-DF2": {"apart": {"PFO*": "O to 1 Ir; P to 3 Ir", "PF*": "P to 3 Ir", "O*": "O to 3 Ir"}, "along_the_path": {"before": {"eV_against_the_top_on_the_structures_mesh": -1.55, "parting_O1–P2_Å": 1.55, "bonded": "O to 1 Ir; P to 3 Ir"}, "top": {"eV_against_the_top_on_the_structures_mesh": 0.0, "parting_O1–P2_Å": 2.16, "bonded": "O to 2 Ir; P to 3 Ir"}, "after": {"eV_against_the_top_on_the_structures_mesh": -0.81, "parting_O1–P2_Å": 3.06, "bonded": "O to 3 Ir; P to 3 Ir"}}, "at_the_top": {"bonds_to_the_slab_Å": {"O1–Ir(s)": [2.02, 2.12], "P2–Ir(s)": [2.22, 2.28, 2.29]}, "own_bonds_Å": {"O1–P2": 2.16, "P2–F3": 1.58}, "bader_charge_e": -0.35, "bader_charges_e": {"O1": -0.78, "P2": 1.2, "F3": -0.77}, "work_function_eV": {"clean": 5.75, "with_it": 5.8}, "d_band_centre_of_the_bonded_atoms_when_clean_eV": -2.13, "largest_move_of_a_slab_atom_Å": 0.21, "wavenumbers_cm-1": "263i 104 148 245 283 303 326 492 850", "structure_Å": "O1 0.00 0.00 1.65; P2 -0.82 1.99 1.59; F3 -0.69 2.12 3.16; Ir(s) -0.75 -1.05 0.10; Ir(s) 0.77 1.25 0.13; Ir(s) -2.25 1.30 0.04; Ir(s) -0.75 3.74 0.10"}}, "run_times": ["a search for a fragment's poses with the learned potential PET-MAD (99 atoms): 794 s on 16 vCPUs (AMD EPYC).", "a search for a step's saddles with the learned potential PET-MAD (99 atoms): 1,850 s on 16 vCPUs (AMD EPYC).", "rev-vdW-DF2 search for a saddle and its ends in our DFT code, with the learned potential PET-MAD choosing the steps (99 atoms): 1,039 s on 16 vCPUs (AMD EPYC).", "rev-vdW-DF2 relaxation of a slab in our DFT code (96 atoms): 58 s on 16 vCPUs (AMD EPYC).", "rev-vdW-DF2 single point on a slab in our DFT code, with a search for lower electronic states, 3 runs (96 to 99 atoms): 30 to 794 s each on 16 vCPUs (AMD EPYC).", "r²SCAN+rVV10 single point on a slab in our DFT code, with a search for lower electronic states, 2 runs (96 to 99 atoms): 206 to 391 s each on 16 vCPUs (AMD EPYC).", "optB88-vdW single point on a slab in our DFT code, with a search for lower electronic states, 2 runs (96 to 99 atoms): 52 to 61 s each on 16 vCPUs (AMD EPYC).", "RPBE single point on a slab in our DFT code, with a search for lower electronic states, 2 runs (96 to 99 atoms): 39 to 101 s each on 16 vCPUs (AMD EPYC).", "searches for saddles and their ends with a learned potential, and not DFT (99 atoms): 7 s on one shared H100.", "rev-vdW-DF2 force constants of an adsorbate by finite differences in our DFT code (99 atoms): 827 s on 16 vCPUs (Intel Xeon)."]}